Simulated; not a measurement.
{"formula": "C15H11NO2", "space_group": "P-1", "property": "spin–orbit splittings at the band edges", "method": {"name": "r²SCAN with spin–orbit coupling", "program": "dft", "known_error": "In our tests on 11 semiconductors with no atom heavier than tellurium, r²SCAN's split-off energies were typically 5% under the measured ones (in Carrier and Wei, arXiv:cond-mat/0403409), while its gaps are usually too narrow, and its spin splittings have had only one test against measurement (Sakano et al., arXiv:1205.3005)."}, "notes": ["The bands, and so the gap, were made self-consistent with spin–orbit coupling, with no atom moved.", "The crystal has an inversion, which with time reversal keeps every level twofold, so no band's spins are split.", "Coordinates of k are in the reciprocal axes of the conventional cell.", "The remaining notes are on the crystal's structure and ground state.", "In a crystal of molecules, the gap in r²SCAN+rVV10 was typically 35 to 45% narrower than by G₀W₀ in our tests."], "structure": {"cell": {"a": 7.002, "b": 8.33, "c": 10.015, "alpha": 100.13, "beta": 97.53, "gamma": 105.98}, "sites": [["C", "2i", 0.0264, 0.0635, 0.2856], ["C", "2i", 0.0685, 0.7424, 0.4922], ["C", "2i", 0.1165, 0.3162, 0.4684], ["C", "2i", 0.1582, 0.9959, 0.6739], ["C", "2i", 0.1652, 0.2196, 0.3567], ["C", "2i", 0.1946, 0.4839, 0.8738], ["C", "2i", 0.1993, 0.6446, 0.8481], ["C", "2i", 0.2063, 0.899, 0.563], ["C", "2i", 0.2556, 0.4766, 0.0088], ["C", "2i", 0.263, 0.791, 0.9549], ["C", "2i", 0.2669, 0.3286, 0.0693], ["C", "2i", 0.3205, 0.6229, 0.1153], ["C", "2i", 0.3254, 0.7818, 0.0909], ["C", "2i", 0.3612, 0.289, 0.3096], ["C", "2i", 0.3756, 0.5716, 0.246], ["H", "2i", 0.0602, 0.9894, 0.1965], ["H", "2i", 0.1072, 0.6664, 0.4067], ["H", "2i", 0.145, 0.3695, 0.7913], ["H", "2i", 0.1525, 0.6567, 0.7437], ["H", "2i", 0.2241, 0.438, 0.5236], ["H", "2i", 0.2648, 0.1179, 0.7294], ["H", "2i", 0.2626, 0.9134, 0.9326], ["H", "2i", 0.3498, 0.9452, 0.531], ["H", "2i", 0.3764, 0.8952, 0.1743], ["H", "2i", 0.4122, 0.1859, 0.2582], ["H", "2i", 0.4786, 0.3678, 0.3971], ["O", "2i", 0.2257, 0.1789, 0.0128], ["O", "2i", 0.4404, 0.6604, 0.3618], ["N", "2i", 0.3389, 0.3949, 0.2108]], "relaxed_in": "r²SCAN+rVV10", "starting_structure": "a measured one from the Crystallography Open Database"}, "values": {"r²SCAN_gap_without_the_coupling_eV": 2.75, "r²SCAN_gap_with_the_coupling_eV": 2.75, "valence_top_at": "near k = (0.33, −0.5, 0.5)", "conduction_bottom_at": "near k = (−0.23, 0.54, 0.02)", "valence_spin_splitting_meV": 0, "valence_spin_splitting_coefficient_α_eV_Å": 0, "conduction_spin_splitting_meV": 0, "conduction_spin_splitting_coefficient_α_eV_Å": 0}, "ground_state": {"method": "r²SCAN+rVV10", "program": "dft", "energy_above_hull_meV_per_atom": 185, "magnetic_order": "none"}, "notes_on_the_results": {"notes": ["Without the coupling, neither edge is a threefold level that lies clear of the other bands, so no split-off energy is given."]}, "run_times": {"this_property": ["r²SCAN single point, 2 runs (58 atoms): 6 s (24 k-points) and 20 s (80 k-points) on 16 vCPUs (Intel Xeon).", "r²SCAN single point with band energies, 2 runs (58 atoms, 24 k-points): 20 s (bands at 76 k-points) and 24 s (bands at 85 k-points) on 16 vCPUs (Intel Xeon).", "r²SCAN+SOC single point with band energies (58 atoms, 24 k-points, with a search for the band edges over many further k-points): 34 s on 16 vCPUs (Intel Xeon).", "Together these used 28 vCPU-minutes."]}}